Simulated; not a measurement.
{"formula": "Y2MnSe4", "space_group": "Fd-3m", "property": "band gap", "method": {"name": "HSE06, without phonons or spin–orbit coupling", "program": "dft", "known_error": "In our tests on eight chalcogenides of divalent manganese, HSE06 missed the measured gap by 0.3 eV on average, and was about 1 eV too narrow in the one oxide."}, "notes": ["Whether the gap is direct is judged in the zone of the magnetic cell, which is twice as large as the crystal's primitive cell and folds its bands.", "The remaining notes are on the crystal's structure and ground state.", "r²SCAN+rVV10 can choose the wrong magnetic order, or give one to a crystal that really has none."], "structure": {"origin_choice": 2, "cell": {"a": 11.53}, "sites": [["Y", "16c", 0, 0, 0], ["Mn", "8b", 0.375, 0.375, 0.375], ["Se", "32e", 0.247, 0.247, 0.247]], "relaxed_in": "r²SCAN+rVV10", "starting_structure": "a calculated one, made by putting other elements into a structure from the Materials Project or the Crystallography Open Database and relaxing it with the learned potential PET-OMat"}, "values": {"band_gap_eV": 2.02, "gap_type": "direct", "least_direct_gap_eV": 2.02}, "ground_state": {"method": "r²SCAN+rVV10", "program": "dft", "energy_above_hull_meV_per_atom": 20, "band_gap_eV": 1.51, "magnetic_order": "antiferromagnetic"}, "run_times": {"this_property": ["HSE06 single point with band energies (28 atoms, 8 k-points, bands at 3 k-points, spin-polarised): 96 s on 32 vCPUs (AMD EPYC)."]}}